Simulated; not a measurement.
{"formula": "Ba4Ge3S9Cl2", "space_group": "P6_3", "property": "relaxed structure and ground state", "method": {"name": "rVV10", "program": "VASP 6.6.1", "in_general": "The crystal is relaxed with density functional theory in VASP, a plane-wave PAW code, using rVV10, a nonlocal van der Waals functional, with spin. DFT starts from a learned potential's guess (PET-MAD or PET-OMat) where that lies near the starting structure, and from the starting structure too where the guess goes far. A few collinear magnetic orders are tried wherever a moment survives, and the relaxation keeps the starting symmetry unless such an order lowers it. All this is at 0 K, for perfectly ordered crystals, without zero-point energy, spin–orbit coupling or a Hubbard U. VASP gives the energies, forces and stresses, and our own optimiser moves the atoms and the cell, with the stress corrected for the finite cutoff."}, "values": {"volume_Å3_per_atom": 28.34, "density_g_per_cm3": 3.67, "formation_energy_eV_per_atom": -1.479, "band_gap_eV": 2.18, "least_direct_gap_eV": 2.21, "magnetic_order": "none"}, "structure": {"cell": {"a": 9.865, "c": 12.107}, "sites": [["Ba", "2b", "1/3", "2/3", 0], ["Ba", "6c", 0.0755, 0.3289, 0.6835], ["Ge", "6c", 0.1131, 0.444, 0.3526], ["S", "6c", 0.0741, 0.7581, 0.9403], ["S", "6c", 0.0832, 0.4228, 0.1715], ["S", "6c", 0.1118, 0.6639, 0.4175], ["Cl", "2a", 0, 0, 0.22], ["Cl", "2b", "1/3", "2/3", 0.7401]], "relaxed_in": "rVV10", "starting_structure": "a measured one from the Crystallography Open Database", "before_relaxation": {"space_group": "P6_3", "cell": {"a": 9.82, "c": 12.054}, "sites": [["Ba", "2b", "1/3", "2/3", 0], ["Ba", "6c", 0.0785, 0.329, 0.6831], ["Ge", "6c", 0.1159, 0.4481, 0.3511], ["S", "6c", 0.0699, 0.7499, 0.9385], ["S", "6c", 0.0866, 0.4256, 0.173], ["S", "6c", 0.1166, 0.6652, 0.4149], ["Cl", "2a", 0, 0, 0.2071], ["Cl", "2b", "1/3", "2/3", 0.7396]]}}, "measured": ["Measured at an unlisted temperature: a = 9.820 Å and c = 12.054 Å (Liu et al., Dalton Transactions, 2017; COD 7041862). The relaxed volume is 1.4% larger. In the measured cell, the relaxed fractional coordinates put every atom within 0.14 Å of its measured place."], "notes_on_the_results": {"notes": ["Relaxed Ba₄Ge₃S₉Cl₂: space group P6_3, 36 atoms in the primitive cell, 28.34 Å³ per atom, 3.67 g/cm³", "Neighbours: Ba1 has 1 Cl at 3.15 Å and 6 S (3 at 3.19 and 3 at 3.20 Å) [3 more S at 4.07 Å]. Ba2 has 2 Cl at 2.98 and 3.09 Å and 7 S at 3.21 to 3.92 Å [1 more S at 4.50 Å]. Ge has 4 S at 2.20 to 2.32 Å [GeS₄ tetrahedron, angles 102 to 115°]. S1 has 1 Ge at 2.20 Å and 3 Ba (1 at 3.19, 1 at 3.21 and 1 at 3.55 Å). S2 has 1 Ge at 2.21 Å and 4 Ba at 3.20 to 3.57 Å. S3 has 2 Ge at 2.31 and 2.32 Å (110° apart) and 2 Ba at 3.40 and 3.92 Å. Cl1 has 3 Ba at 2.98 Å. Cl2 has 4 Ba (3 at 3.09 and 1 at 3.15 Å). The shortest Ge–Ge distance is 3.78 Å.", "Formation energy: −1.479 eV per atom, from bcc Ba (space group Im-3m), Ge (space group Fd-3m), orthorhombic S₈ (space group Fddd) and Cl₂ molecules.", "Magnetism: no moments survive from a start with parallel spins.", "Band gap (rVV10): 2.18 eV, indirect, from M to Γ. The least direct gap is 2.21 eV, at Γ."]}, "run_times": {"this_calculation": ["The learned potential PET-MAD, first guess at the structure, which DFT may not use (36 atoms): 14 s on 4 vCPUs (AMD EPYC).", "VASP, rVV10 single point, 2 runs (36 atoms): 3.3 min (2×2×2 k-mesh, spin-polarised, light settings) and 3.5 min (3×3×3 k-mesh) on 32 vCPUs (AMD EPYC).", "The learned potential PET-OMat, finite-difference Hessian to precondition DFT's relaxation (36 atoms): 9 s on 4 vCPUs (AMD EPYC).", "VASP, rVV10 relaxation (36 atoms, 2×2×2 k-mesh, 4 steps): 9.6 min on 32 vCPUs (AMD EPYC).", "VASP, rVV10 single point with band energies (36 atoms, 18 k-points, bands at 62 k-points): 21 min on 32 vCPUs (AMD EPYC).", "Together these used 20 vCPU-hours."]}}